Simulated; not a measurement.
{"formula": "Pd2CuSi4", "space_group": "R-3m", "property": "electric field gradients and quadrupole couplings", "method": {"name": "r²SCAN", "program": "our DFT code", "known_error": "In our tests on 74 crystals, 83 quadrupole couplings of various elements lay typically 10% from the measured ones, and within 25% four times in five, though small ones can be far off."}, "notes": ["The gradients are for atoms at rest. Vzz is the tensor's principal value of largest size. A coupling is the size of eQVzz/h, for the isotope's tabulated quadrupole moment Q (Stone, IAEA, INDC(NDS)-0833, 2021). A site's number counts its element's sites in the structure's order.", "The gradient at Pd is what is left of large parts that cancel. In our repeats of gradients over 0.3 × 10²¹ V/m² that passed our other checks, our DFT code's and VASP's sizes differed by over a quarter at 3 of 36 sites of Pd and 12 of 55 of Pt."], "caution": "Some of these results are doubtful; see the notes after them.", "values": {"sites": {"Pd": {"Vzz_1e21_V_per_m2": -3.43, "asymmetry": 0.0, "isotope": "105Pd", "quadrupole_coupling_size_MHz": 54.7, "highest_NQR_line_MHz": 16.4}, "Cu": {"Vzz_1e21_V_per_m2": -3.23, "asymmetry": 0.0, "Vzz_axis": "along c (towards a neighbouring Pd)", "isotope": "63Cu", "quadrupole_coupling_size_MHz": 17.2, "highest_NQR_line_MHz": 8.59}, "Si1": {"Vzz_1e21_V_per_m2": 0.09, "asymmetry": 0.0}, "Si2": {"Vzz_1e21_V_per_m2": 1.97, "asymmetry": 0.0}}}, "structure": {"cell": {"a": 3.768, "c": 25.889}, "sites": [["Pd", "6c", 0, 0, 0.0974], ["Cu", "3a", 0, 0, 0], ["Si", "6c", 0, 0, 0.1923], ["Si", "6c", 0, 0, 0.3752]], "relaxed_in": "r²SCAN", "starting_structure": "a guess, made by putting other elements into a known structure and scaling its cell"}, "ground_state": {"method": "r²SCAN", "program": "our DFT code", "energy_above_hull_meV_per_atom": 169, "magnetic_order": "none"}, "notes_on_the_results": {"notes": ["By Löwdin's projections, Cu's d orbitals hold 9.63 electrons, and dxy + dx²−y² − (dxz + dyz)/2 − dz² is −0.04, with z along the axis of Vzz. These counts move charge from anions to cations, so they compare only between sites with like neighbours, and to about 0.03 electron. A positive imbalance makes Vzz more positive, but uneven p orbitals, which aren't counted, often outweigh it.", "At Pd, Si1 and Si2, a coarser mesh of k-points may change the gradient by up to a quarter, or by 0.04 × 10²¹ V/m² where it is small.", "The remaining notes are on the crystal's structure and ground state.", "The crystal's relaxation moved far from the starting structure."]}, "run_times": {"this_property": ["Our DFT code, r²SCAN single point with electric field gradients, 2 runs (7 atoms): 9 s (2,646 k-points) and 14 s (4,624 k-points) on 16 vCPUs (AMD EPYC).", "Our DFT code, r²SCAN single point (7 atoms, 1,024 k-points): 18 s on 4 vCPUs (AMD EPYC).", "Together these used 7.3 vCPU-minutes."]}}